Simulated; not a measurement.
{"step": "H2O* → OH* + H*", "covered_by": "(EtCp)*, 3 in the cell, or 1.8 a nm²", "abbreviations": {"EtCp": "ethylcyclopentadienyl, C7H9"}, "face": "Ru(10-15)", "about": "Part of a network of reactions for the thermal atomic layer deposition of Ru on itself. The slab was cut from the crystal at rev-vdW-DF2's lattice (a = 2.711, c = 4.276 Å), and is 7.2 Å thick, with its lowest 50% of atoms held. It has narrow (0001) terraces, between steps of both close-packed sorts. In rev-vdW-DF2's tests of this slab with Cl, CO and an adatom, a finer k-mesh than the energies' moved an energy of adsorption by up to 0.01 eV (0.6%), a wider cell (where the site was the same) by 0.01 eV (0.6%), and more held layers by 0.13 eV (7.0%), where the percentages are of those energies' mean size.", "method": "Plane-wave PAW DFT in our DFT code. rev-vdW-DF2 made the structures and vibrations, from starts that learned potentials proposed, and r²SCAN+rVV10, optB88-vdW and RPBE are single points on those structures. optB88-vdW is close kin to rev-vdW-DF2, so their agreement shows little. RPBE has no dispersion, so it binds large fragments too weakly, to the slab and to each other. A star marks what is adsorbed. Energies are electronic, with no zero-point energy unless they say so. PET-MAD ran with D3 dispersion. The slab is Ru100, with its lowest 50 atoms held, in a cell of 1.69 nm² by 25 Å, with a dipole correction. Its k-mesh is 2×2 shifted for structures and 2×2 shifted for energies, which are extrapolated from a Gaussian smearing of 0.2 eV. Each energy had a search for lower electronic states. rev-vdW-DF2's also tested for a magnet, and the other methods have spin only where it found one. In a bond or a structure the slab's atoms are marked (s) and the layer's (l), and z is from the slab's highest atom under the layer alone. Atoms count as bonded within 1.22 times the sum of their covalent radii plus 0.1 Å, and hollows of different stacking aren't told apart. Wavenumbers are with the slab held still, so by the reduced mass the stretch of a bond to one of its atoms is too low, by up to about half where that atom is much the lighter. The layer is held still too, so the stretch of a heavy atom's bond to one of its light atoms can be several times too low. The layer's copies are spectators, and whatever the equation names is added to them. Every structure has that same count, which stay whole on the slab but are arranged anew, and its energy is taken against the layer alone, as its own search arranged it, which needn't be the lowest way. What is added can squeeze the spectators into the rest of a small cell, which can cost more than on a wide face at this coverage. Only a metal atom that is added, bare or in a complex, may bond to spectators, and not if one of its ligands is their like. Any other bond to one counts as another species, and so as another step. Whether such a layer would form, or last at a process's temperature, isn't tested here. Each reactant and product is at its lowest found, in a cell of its own with the whole layer.", "the_layer_alone_in_rev-vdW-DF2": {"copies_by_their_bonds": {"C to 1 Ru (×4)": 2, "C to 1 Ru (×5)": 1}}, "search": "The learned potential PET-MAD began 18 scans and 40 guesses with the bonds half made, tried tops in 80 further arrangements of the spectators, and refined the lowest. DFT tried 3 of its lowest paths, and a lower one may exist. Moves between sites, of the spectators too, are taken to be faster than the step.", "known_errors": ["Against 15 barriers of small molecules on Ru, Rh, Ir and NiAl, derived from measurements (three are those of functionals that match molecular beams, one of them RPBE), the mean absolute error was 0.41 eV (46% of the mean size) in rev-vdW-DF2, 0.50 (55%) in r²SCAN+rVV10, 0.35 (39%) in optB88-vdW and 0.16 (18%) in RPBE. On average rev-vdW-DF2 put the 7 from the gas 0.56 eV (77%) too low, the 5 splittings on the surface 0.29 eV (31%) too low and the 3 recombinations 0.28 eV (22%) too high. In rev-vdW-DF2, 29 differences between them of over 0.2 eV (0.87 on average) were 58% off, and 86% had the right sign. So rev-vdW-DF2 missed our pass mark (0.2 eV and 25%, with differences under 50% off and 85% right in sign). RPBE met it. Trends between faces are barely tested. No measured case had a halogen, a precursor or a large ligand, or was on Mo or a silicide.", "That check is of clean faces. Among spectators only two values were checked, water's binding among O on Ru and CO's barrier to burning among O on Rh (with 0.44 of a layer, against the measured 0.5), and the mean absolute error was 0.18 eV (20% of the mean size) in rev-vdW-DF2, 0.33 (37%) in r²SCAN+rVV10, 0.18 (21%) in optB88-vdW and 0.27 (30%) in RPBE. These are too few for a pass.", "A lower arrangement may exist. A fragment that is no step's reactant has seldom had such a start.", "Of 161 random states and tops on covered faces, a search twice as long from another seed found one lower by over 0.1 eV for 29 (18%), by 1.12 eV at most, and only a higher one for 25. It found one for 1 of the 2 that had none.", "In 14 random cases with no spin in the narrower cells, VASP's r²SCAN+rVV10 gave the saddles' heights over their two ends within 0.008 eV of this program's on average (1.0% of their mean size), and 0.04 eV at worst."], "outcome": "The top is a saddle that was converged on DFT's forces, with a negative curvature along its mode. DFT relaxations from its two sides gave the structures before and after it. Those could stop at 0.05 eV/Å, so either may be a shelf and no true minimum.", "top_above_the_reactants_eV": {"covered": {"rev-vdW-DF2": 0.6, "r²SCAN+rVV10": 0.65, "optB88-vdW": 0.61, "RPBE": 0.64, "range": "0.05 eV, 8% of their mean size (0.05 eV without RPBE)"}, "clean": {"rev-vdW-DF2": 0.5, "r²SCAN+rVV10": 0.54, "optB88-vdW": 0.55, "RPBE": 0.69}}, "top_above_the_free_molecule_eV": {"covered": {"rev-vdW-DF2": -0.1, "r²SCAN+rVV10": -0.2, "optB88-vdW": -0.13, "RPBE": 0.58, "range": "0.78 eV, 309% of their mean size (0.10 eV without RPBE)", "signs": "differ, but only by RPBE's"}, "clean": {"rev-vdW-DF2": -0.34, "r²SCAN+rVV10": -0.46, "optB88-vdW": -0.28, "RPBE": 0.29}}, "top_above_the_products_eV": {"covered": {"rev-vdW-DF2": 1.5, "r²SCAN+rVV10": 1.67, "optB88-vdW": 1.45, "RPBE": 1.46, "range": "0.22 eV, 14% of their mean size (0.22 eV without RPBE)"}, "clean": {"rev-vdW-DF2": 1.33, "r²SCAN+rVV10": 1.45, "optB88-vdW": 1.39, "RPBE": 1.46}}, "reaction_energy_eV": {"covered": {"rev-vdW-DF2": -0.9, "r²SCAN+rVV10": -1.02, "optB88-vdW": -0.84, "RPBE": -0.82, "range": "0.20 eV, 22% of their mean size (0.18 eV without RPBE)", "signs": "agree"}, "clean": {"rev-vdW-DF2": -0.83, "r²SCAN+rVV10": -0.91, "optB88-vdW": -0.84, "RPBE": -0.77}}, "rise_of_the_top_from_the_clean_face_eV": {"rev-vdW-DF2": 0.23, "r²SCAN+rVV10": 0.26, "optB88-vdW": 0.15, "RPBE": 0.29, "range": "0.14 eV, 60% of their mean size (0.11 eV without RPBE)", "signs": "agree"}, "rates": {"about": "By transition-state theory, at kT/h over the highest in free energy of the top and the two sides, with no tunnelling, diffusion or count of equivalent paths. Where two fragments meet, a constant is per site, and is to be multiplied by both coverages. The adsorbate's atoms vibrate harmonically on a rigid slab, with imaginary modes and those under 50 cm⁻¹ raised to that, which understates the entropy of what is loosely bound. They leave out the layer's own vibrations and the entropy of its arrangements.", "°C": [200, 300, 400], "forward": {"rev-vdW-DF2_zero_point_change_to_the_top_eV": -0.18, "rev-vdW-DF2_prefactor_over_the_top_at_300_°C_per_s": "2.7e+12", "log10_rate_constant_per_s": {"rev-vdW-DF2": [7.9, 8.7, 9.3], "r²SCAN+rVV10": [7.4, 8.3, 9.0], "optB88-vdW": [7.8, 8.7, 9.3], "RPBE": [7.4, 8.3, 9.0], "range": [0.5, 0.4, 0.3], "range_without_RPBE": [0.5, 0.4, 0.3]}}, "backward": {"rev-vdW-DF2_zero_point_change_to_the_top_eV": -0.07, "rev-vdW-DF2_prefactor_over_the_top_at_300_°C_per_s": "1.8e+13", "log10_rate_constant_per_s": {"rev-vdW-DF2": [-2.1, 0.7, 2.6], "r²SCAN+rVV10": [-3.8, -0.8, 1.4], "optB88-vdW": [-1.5, 1.1, 3.0], "RPBE": [-1.7, 1.0, 2.9], "range": [2.3, 1.9, 1.6], "range_without_RPBE": [2.3, 1.9, 1.6]}}, "from_the_gas": {"about": "Of an ideal gas that is trapped at every collision, and then either leaves or takes this step, on 15 sites a nm². It assumes a free way to where the path begins, which may be a ready hole in the layer, so the real chance may be orders of magnitude lower.", "collisions_per_site_and_s_at_10_Pa": [19000.0, 17000.0, 16000.0], "log10_chance_per_collision_if_the_way_in_is_free": {"rev-vdW-DF2": [-0.6, -0.9, -1.1], "r²SCAN+rVV10": [-0.1, -0.3, -0.5], "optB88-vdW": [-0.4, -0.7, -0.9], "RPBE": [-7.8, -6.9, -6.2], "range": [7.7, 6.6, 5.7], "range_without_RPBE": [0.5, 0.6, 0.6]}}}, "in_rev-vdW-DF2": {"apart": {"H2O*": "O to 1 Ru", "H*": "H to 3 Ru", "OH*": "O to 2 Ru"}, "along_the_path": {"before": {"eV_against_the_top_on_the_structures_mesh": -0.42, "parting_O1–H2_Å": 0.98, "bonded": "O to 1 Ru"}, "top": {"eV_against_the_top_on_the_structures_mesh": 0.0, "parting_O1–H2_Å": 1.37, "bonded": "O to 1 Ru; H to 2 Ru"}, "after": {"eV_against_the_top_on_the_structures_mesh": -0.78, "parting_O1–H2_Å": 2.77, "bonded": "O to 1 Ru; H to 3 Ru"}}, "at_the_top": {"bonds_to_the_slab_Å": {"O1–Ru(s)": [2.16], "H2–Ru(s)": [1.91, 1.93]}, "own_bonds_Å": {"O1–H3": 0.98}, "bader_charge_e": -0.35, "bader_charges_e": {"O1": -1.02, "H2": 0.13, "H3": 0.53}, "work_function_eV": {"the_layer_alone": 3.8, "with_it": 3.94}, "wavenumbers_cm-1": "1062i 107 233 323 369 601 925 983 3624", "to_the_nearest_spectators_Å": ["O1–H(l) 2.37", "O1–H(l) 2.58", "H3–C(l) 2.72"], "structure_Å": "O1 0.00 0.00 2.10; H2 0.41 -1.03 1.30; H3 0.86 0.45 2.23; Ru(s) -0.46 0.09 0.00; Ru(s) 0.93 -2.30 -0.02; H(l) -0.66 2.26 2.40; H(l) -2.35 0.56 3.00; C(l) 3.55 0.84 2.26"}}, "notes": ["Some of the clean face's values are from a cell of another width."], "doubts": ["The barrier to getting through the layer from the gas has no estimate here, and may be what limits this step."], "run_times": ["a search for a fragment's layers with the learned potential PET-MAD (260 atoms): 8,901 s on 16 vCPUs (AMD EPYC).", "anneals by molecular dynamics, and relaxations with a learned potential, and not DFT (148 atoms): 145 s on one shared H100.", "relaxations with a learned potential, and not DFT (148 atoms): 2 s on one shared H100.", "rev-vdW-DF2 relaxation of a slab in our DFT code, 4 runs (148 atoms): 426 to 940 s each on 16 vCPUs (AMD EPYC).", "rev-vdW-DF2 single point on a slab in our DFT code, with a search for lower electronic states, 4 runs (148 to 151 atoms): 83 to 1,580 s each on 16 vCPUs (AMD EPYC, Intel Xeon).", "a search for a fragment's poses with the learned potential PET-MAD (103 atoms): 220 s on 16 vCPUs (Intel Xeon).", "a search for a step's saddles with the learned potential PET-MAD, 2 runs (103 to 151 atoms): 1,142 to 1,192 s each on 16 vCPUs (AMD EPYC).", "a search for a fragment's poses among spectators with the learned potential PET-MAD (151 atoms): 1,067 s on 16 vCPUs (Intel Xeon).", "rev-vdW-DF2 search for a saddle and its ends in our DFT code, with the learned potential PET-MAD choosing the steps (151 atoms): 5,473 s on 16 vCPUs (Intel Xeon).", "r²SCAN+rVV10 single point on a slab in our DFT code, with a search for lower electronic states, 2 runs (148 to 151 atoms): 295 to 333 s each on 16 vCPUs (AMD EPYC).", "optB88-vdW single point on a slab in our DFT code, with a search for lower electronic states, 2 runs (148 to 151 atoms): 146 to 184 s each on 16 vCPUs (Intel Xeon).", "RPBE single point on a slab in our DFT code, with a search for lower electronic states, 2 runs (148 to 151 atoms): 53 to 281 s each on 16 vCPUs (AMD EPYC, Intel Xeon).", "rev-vdW-DF2 force constants of an adsorbate by finite differences in our DFT code (151 atoms): 661 s on 16 vCPUs (AMD EPYC)."]}